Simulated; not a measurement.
{"formula": "NaCaB5O6(OH)6·5H2O", "space_group": "P-1", "property": "orbital make-up of the electronic states", "method": {"name": "r²SCAN+rVV10, with Löwdin's projections of the states", "program": "our DFT code", "known_error": "In our tests on 61 crystals, our DFT code and VASP agreed within 0.05 eV on a centre and 1 point on a share nine times in ten, but another choice of orbitals often changes a share by 10 to 60% of itself, and typically moves a centre by 0.1 eV, or by 0.3 for an early metal's d and 0.7 for a metal's p."}, "notes": ["Our DFT code projects the states on free atoms' orbitals, made orthogonal by Löwdin's method, and our own script averages over energy, so counts and shares are approximate.", "A shell's centre is the mean energy of the middle 80% of its filled states, over all its element's atoms, and its marks are the means around their 10% and 90% points. Its count includes its share of the bonds, so a formally empty shell has one too.", "What a shell has below the lowest energy that is counted, as in the 2s bands of N, O and F, is left out, so its count can be short.", "Energies are from the valence-band top, and states are counted down to −12 eV. A shell may have gaps between its marks, so its centre is a mean and needn't be a level. Weight in a distant band can pull a mark far out, and the centre too.", "The shares of the highest filled and the lowest empty state are means over any states that are degenerate with them. Those within 0.3 eV can differ, since a flatter band nearby can outweigh that state.", "The empty d shell of Ca is projected on for the shares, and not for the counts.", "The d shell of Ca is wide enough to take in part of the neighbours' states, so its weight in the filled states can be too high.", "The remaining notes are on the crystal's structure and ground state.", "The gap in r²SCAN+rVV10 is typically 20 to 30% too narrow, by our tests."], "caution": "Some of these results are doubtful; see the notes after them.", "structure": {"cell": {"a": 6.563, "b": 8.67, "c": 12.661, "alpha": 105.46, "beta": 90.37, "gamma": 108.47}, "sites": [["Na", "2i", 0.2472, 0.4759, 0.0006], ["Ca", "2i", 0.3014, 0.1427, 0.527], ["H", "2i", 0.0295, 0.7867, 0.5538], ["H", "2i", 0.0931, 0.5844, 0.8427], ["H", "2i", 0.0644, 0.0836, 0.7097], ["H", "2i", 0.0957, 0.0999, 0.919], ["H", "2i", 0.1255, 0.1452, 0.1085], ["H", "2i", 0.1158, 0.4009, 0.3254], ["H", "2i", 0.1289, 0.8226, 0.8168], ["H", "2i", 0.184, 0.4352, 0.6322], ["H", "2i", 0.2953, 0.0751, 0.7311], ["H", "2i", 0.3352, 0.1877, 0.9724], ["H", "2i", 0.2902, 0.5774, 0.4823], ["H", "2i", 0.3239, 0.8035, 0.0904], ["H", "2i", 0.3289, 0.7988, 0.9634], ["H", "2i", 0.4308, 0.5359, 0.6444], ["H", "2i", 0.3935, 0.3608, 0.8022], ["H", "2i", 0.4922, 0.4449, 0.1797], ["B", "2i", 0.1022, 0.6481, 0.2269], ["B", "2i", 0.2206, 0.7628, 0.4279], ["B", "2i", 0.2119, 0.1893, 0.2755], ["B", "2i", 0.3338, 0.9479, 0.2992], ["B", "2i", 0.4256, 0.8239, 0.7701], ["O", "2i", 0.0036, 0.4844, 0.8642], ["O", "2i", 0.0619, 0.1108, 0.1722], ["O", "2i", 0.0738, 0.8408, 0.4949], ["O", "2i", 0.093, 0.6241, 0.3296], ["O", "2i", 0.1474, 0.317, 0.3539], ["O", "2i", 0.1866, 0.1897, 0.9813], ["O", "2i", 0.2103, 0.7982, 0.2083], ["O", "2i", 0.2104, 0.0634, 0.3317], ["O", "2i", 0.2186, 0.148, 0.7133], ["O", "2i", 0.2385, 0.7617, 0.8165], ["O", "2i", 0.32, 0.4322, 0.6024], ["O", "2i", 0.3378, 0.6988, 0.4943], ["O", "2i", 0.3822, 0.8961, 0.3938], ["O", "2i", 0.3939, 0.7734, 0.0229], ["O", "2i", 0.4324, 0.2643, 0.2419], ["O", "2i", 0.4633, 0.9704, 0.7426], ["O", "2i", 0.4847, 0.4645, 0.8557]], "relaxed_in": "r²SCAN+rVV10", "starting_structure": "a measured one from the Crystallography Open Database"}, "values": {"filled_shells": {"H 1s": {"electrons_per_atom": 0.4, "centre_eV": -6.41, "lower_mark_eV": -7.7, "upper_mark_eV": -3.5}, "B 2p": {"electrons_per_atom": 1.1, "centre_eV": -5.04, "lower_mark_eV": -7.4, "upper_mark_eV": -2.5}, "O 2p": {"electrons_per_atom": 5.0, "centre_eV": -3.11, "lower_mark_eV": -7.2, "upper_mark_eV": -0.6}}, "shares_within_0.3_eV_of_the_valence_band_top_percent": {"O 2p": 97, "Ca 3d": 1, "the rest": 2}, "shares_within_0.3_eV_of_the_conduction_band_bottom_percent": {"H 1s": 33, "O 2p": 4, "B 2p": 2, "the rest": 60}, "shares_of_the_highest_filled_state_percent": {"O 2p": 98, "Ca 3d": 1, "the rest": 1}, "shares_of_the_lowest_empty_state_percent": {"H 1s": 32, "O 2p": 3, "B 2p": 1, "the rest": 64}}, "ground_state": {"method": "r²SCAN+rVV10", "program": "our DFT code", "energy_above_hull_meV_per_atom": 0, "magnetic_order": "none"}, "notes_on_the_results": {"notes": ["The rest of the states lies in shells that aren't named, such as most elements' outer s, or in no orbital, as between the atoms. At the conduction-band bottom it is so large that the named shells are a poor description. Most metals' empty p shells aren't projected on, so their neighbours' counts and shares take in part of that weight."]}, "run_times": {"this_property": ["Our DFT code, r²SCAN+rVV10 single point with density of states, 2 runs (80 atoms, 48 k-points, 315-point k-mesh for the density of states): 3.8 to 4.3 min each on 16 vCPUs (AMD EPYC).", "Of these, the runs added for the analysis of the shells (methods run: r²SCAN+rVV10) used 69 vCPU-minutes.", "Of these, the runs added for the analysis of the band edges (methods run: r²SCAN+rVV10) used 60 vCPU-minutes.", "A calculation may also rest on runs that weren't added for it."]}}